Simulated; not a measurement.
{"material": "Fm-3m TiC(100) on Pm-3m Pd₃Sn(100)", "family": "joints between two conductors", "design": {"substrate": "Pd3Sn", "film": "TiC", "fit": 1}, "method": "One abrupt interface between two stoichiometric slabs in vacuum, at 0 K, with the film strained to the substrate. Indices are on the axes of each space group's standard setting. Each crystal was relaxed beforehand in r²SCAN+rVV10 in VASP. The learned potential PET-MAD ranked its faces and endings, and with D3 chose the arrangement, and but for magnetic metals and some other magnets set the film's thinning and inner displacements and each slab's far face, which DFT holds as they are. r²SCAN+rVV10 in our DFT code (PAW, 480 eV, dipole correction) relaxed up to 6 Å on each side of the interface, and the same atoms of each slab alone, for up to three pairs of endings. The values are those of the pair with the highest work of separation less the cost of its two cuts, which is the potential's less what the bare slabs gain in DFT.", "check_against_measurements": {"summary": "The works were compared with published values for 30 pairs. The 6 pairs of solid elements, whose values rest on estimated surface energies, were 0.27 J/m² off (root mean square), but the 24 of a metal on a carbide, nitride or boride, mostly measured as liquid drops and then raised by 28% (the median by which the solid metals' calculated surface energies exceed their liquids' measured surface tensions), were 1.3 J/m² too high on average, and their differences hardly beat predicting none (1.15 against 1.26 J/m²). The work functions of 41 faces, nearly all of elements, were 0.31 eV off, and 0.11 eV too low on average. Works between other compounds, and the distance, are unchecked. About a fifth of the library was added after this comparison: most of its magnets, ordered alloys and semimetals, every crystal of over 24 atoms, and those with Pr, Nd or a noble gas.", "properties": {"work of separation": {"bar": "missed, with an error in a change of 1.18 J/m², against a bar of 0.45 and 1.44 for predicting no change", "least_change_taken_as_resolved": "1.45 J/m²"}, "contact potential": {"bar": "missed, with an error in a change of 0.41 eV, against a bar of 0.30 and 0.82 for predicting no change", "least_change_taken_as_resolved": "0.45 eV"}}}, "warnings": ["Nothing tests how far the two crystals would react in time, or whether this interface could be grown. Other faces, endings or oxygen contents can give very different values."], "substrate": {"formula": "Pd3Sn", "space_group": "Pm-3m", "lattice_lengths_A": [3.993, 3.993, 3.993], "face": "(100)", "cells_in_the_ending": 1, "outer_planes_before_relaxing": "Pd₂, PdSn at 2.0 Å", "on_the_relaxed_bare_face": "each element's outermost atom lies at a depth of 0.0 Å for Pd and 1.8 Å for Sn", "bare_work_function_eV": 5.0}, "film": {"formula": "TiC", "space_group": "Fm-3m", "lattice_lengths_A": [4.326, 4.326, 4.326], "face": "(100)", "cells_in_the_ending": 1, "outer_planes_before_relaxing": "TiC, TiC at 2.2 Å", "on_the_relaxed_bare_face": "each element's outermost atom lies at a depth of 0.0 Å for C and 0.1 Å for Ti", "note": "The lattice lengths are the unstrained crystal's, and the bare levels the strained film's.", "bare_work_function_eV": 4.52}, "fit": "9 cells of TiC(100) on 5 of Pd₃Sn(100), with [01-1] along [012], in 79.7 Å² and 168 atoms; the film is strained by −2.7% and −2.7% in the plane and +1.5% along its normal", "values": {"work_of_separation_J_per_m2": 2.66, "shortest_distance_across_A": 2.11, "contact_potential_eV": -0.47}, "standard_errors": {}, "definitions": {"work_of_separation_J_per_m2": "The energy to part the interface into two relaxed slabs, with the film still strained.", "shortest_distance_across_A": "The shortest distance between an atom of the substrate and one of the film.", "contact_potential_eV": "The film's work function less the substrate's, on the bare faces that join."}, "search": ["the learned potential PET-MAD, with D3's dispersion, relaxed 32 placings of 2 pairs of endings, and has a work of separation of 2.89 J/m² for this one", "Pd₃Sn ends, before relaxing and in one cell of its face, in Pd₂, PdSn at 2.0 Å", "TiC ends, before relaxing and in one cell of its face, in TiC, TiC at 2.2 Å"], "other_endings": ["in the same DFT with Pd₃Sn ending in PdSn, Pd₂ at 2.0 Å, which ranks 0.82 J/m² behind: contact potential +0.40 eV and work of separation 1.81 J/m², with a bare work function of 4.12 eV for Pd₃Sn and C–Pd nearest across (its joined cell's furthest atom, of Pd, moved 1.08 Å)"], "bonding": "shortest distance across 2.11 Å (C–Pd, the film's atom first); contacts within 1.17 times their covalent radii and 0.7 Å of both atoms' shortest: C–Pd 11.3 per nm² at 2.11–2.16 Å, Ti–Pd 12.5 per nm² at 2.67–2.82 Å", "structure": {"cell_A": [[3.993, 7.986, 0.0], [-7.986, 3.993, 0.0], [0.0, 0.0, 38.4]], "symbols": "Pd Sn Pd Pd Pd Sn Pd Pd Pd Sn Pd Pd Pd Sn Pd Pd Pd Sn Pd Pd Pd Sn Pd Pd Pd Sn Pd Pd Pd Sn Pd Pd Pd Sn Pd Pd Pd Sn Pd Pd Pd Sn Pd Pd Pd Sn Pd Pd Pd Sn Pd Pd Pd Sn Pd Pd Pd Sn Pd Pd Ti C Ti C Ti C Ti C Ti C Ti C Ti C Ti C Ti C Ti C Ti C Ti C Ti C Ti C Ti C Ti C Ti C Ti C Ti C Ti C Ti C Ti C Ti C Ti C Ti C Ti C Ti C Ti C Ti C Ti C Ti C Ti C Ti C Ti C Ti C Ti C Ti C Ti C Ti C Ti C Ti C Ti C Ti C Ti C Ti C Ti C Ti C Ti C Ti C Ti C Ti C Ti C Ti C Ti C", "substrate_atoms": 60, "positions_from_the_learned_potential_A": [[-2.0, 5.99, 7.67], [-3.99, 3.99, 7.7], [-3.99, 5.99, 9.63], [-2.0, 3.99, 9.63], [-2.0, 5.99, 11.62], [-3.99, 3.99, 11.65], [-4.02, 6.02, 13.59], [-2.01, 3.95, 13.59], [-2.12, 5.86, 15.56], [-3.99, 3.99, 15.57], [-4.13, 6.37, 17.64], [-2.32, 3.9, 17.64], [-2.0, 9.98, 7.67], [-3.99, 7.99, 7.7], [-3.99, 9.98, 9.63], [-2.0, 7.99, 9.63], [-2.0, 9.98, 11.62], [-3.99, 7.99, 11.65], [-3.96, 10.0, 13.63], [-2.0, 7.98, 13.67], [-1.88, 10.11, 15.55], [-4.06, 8.06, 15.56], [-3.65, 10.08, 17.62], [-2.0, 7.98, 17.24], [-5.99, 5.99, 7.67], [-0.0, 0.0, 7.7], [-0.0, 2.0, 9.63], [-5.99, 3.99, 9.63], [-5.99, 5.99, 11.62], [3.99, 7.99, 11.65], [-0.0, 1.99, 13.62], [-5.98, 4.03, 13.59], [-6.02, 6.06, 15.61], [-7.92, 4.02, 15.69], [0.01, 2.01, 17.66], [-5.67, 4.1, 17.64], [2.0, 5.99, 7.67], [-0.0, 3.99, 7.7], [-0.0, 5.99, 9.63], [2.0, 3.99, 9.63], [1.99, 5.99, 11.62], [-0.0, 3.99, 11.65], [-0.03, 5.97, 13.63], [1.96, 4.01, 13.6], [2.0, 5.99, 15.57], [-0.06, 3.98, 15.69], [-0.33, 5.91, 17.61], [1.86, 4.26, 17.66], [-2.0, 2.0, 7.67], [-0.0, 7.99, 7.7], [-3.99, 2.0, 9.63], [2.0, 7.99, 9.63], [-2.0, 2.0, 11.62], [-0.0, 7.99, 11.65], [0.02, 9.95, 13.59], [2.02, 7.97, 13.6], [-1.97, 1.93, 15.61], [0.07, 7.91, 15.56], [0.13, 9.6, 17.64], [2.15, 7.75, 17.65], [-2.66, 10.01, 30.62], [-4.66, 9.34, 30.73], [-4.66, 9.34, 28.5], [-2.66, 10.0, 28.52], [-2.66, 10.0, 26.33], [-4.66, 9.34, 26.34], [-4.66, 9.34, 24.16], [-2.66, 10.0, 24.14], [-2.67, 10.0, 21.99], [-4.66, 9.33, 21.96], [-4.67, 9.32, 19.89], [-2.7, 10.01, 19.72], [-5.32, 4.68, 30.62], [-7.32, 4.02, 30.73], [-7.32, 4.02, 28.5], [-5.32, 4.68, 28.52], [-5.32, 4.68, 26.33], [-7.32, 4.01, 26.34], [-7.32, 4.02, 24.16], [-5.32, 4.68, 24.14], [-5.33, 4.68, 21.99], [-7.33, 4.01, 21.95], [-7.35, 4.0, 19.85], [-5.33, 4.66, 19.75], [-3.99, 7.34, 30.62], [-5.99, 6.68, 30.73], [-5.99, 6.68, 28.5], [-3.99, 7.34, 28.52], [-3.99, 7.34, 26.33], [-5.99, 6.68, 26.34], [-5.99, 6.68, 24.16], [-3.99, 7.34, 24.14], [-3.99, 7.33, 21.98], [-5.98, 6.67, 21.95], [-5.98, 6.64, 19.85], [-3.99, 7.31, 19.73], [0.0, 8.67, 30.62], [-1.99, 8.01, 30.73], [-1.99, 8.01, 28.5], [0.0, 8.67, 28.52], [0.0, 8.67, 26.33], [-1.99, 8.01, 26.34], [-1.99, 8.01, 24.16], [0.0, 8.68, 24.14], [-0.0, 8.69, 21.98], [-1.99, 8.01, 21.94], [-2.0, 8.01, 19.84], [-0.0, 8.71, 19.73], [-2.66, 3.35, 30.62], [-4.66, 2.68, 30.73], [-4.66, 2.68, 28.5], [-2.66, 3.35, 28.52], [-2.66, 3.35, 26.33], [-4.66, 2.68, 26.34], [-4.66, 2.69, 24.16], [-2.66, 3.35, 24.14], [-2.65, 3.36, 21.99], [-4.66, 2.69, 21.96], [-4.68, 2.7, 19.89], [-2.65, 3.37, 19.76], [-1.33, 6.01, 30.62], [-3.32, 5.35, 30.73], [-3.32, 5.35, 28.5], [-1.33, 6.01, 28.52], [-1.33, 6.01, 26.33], [-3.32, 5.34, 26.34], [-3.32, 5.35, 24.16], [-1.33, 6.01, 24.14], [-1.31, 6.02, 21.99], [-3.32, 5.34, 21.96], [-3.3, 5.33, 19.89], [-1.29, 6.02, 19.72], [2.66, 7.34, 30.62], [0.67, 6.68, 30.73], [0.67, 6.68, 28.5], [2.66, 7.34, 28.52], [2.66, 7.34, 26.33], [0.67, 6.68, 26.34], [0.67, 6.68, 24.16], [2.66, 7.34, 24.14], [2.66, 7.35, 21.99], [0.67, 6.68, 21.96], [0.68, 6.7, 19.89], [2.64, 7.36, 19.76], [0.0, 2.02, 30.62], [-1.99, 1.35, 30.73], [-1.99, 1.35, 28.5], [0.0, 2.02, 28.52], [0.0, 2.02, 26.33], [-1.99, 1.35, 26.34], [-1.99, 1.36, 24.16], [0.0, 2.02, 24.14], [0.0, 2.02, 21.98], [-2.0, 1.36, 21.95], [-2.0, 1.39, 19.84], [0.0, 2.02, 19.79], [1.33, 4.68, 30.62], [-0.66, 4.02, 30.73], [-0.66, 4.02, 28.5], [1.33, 4.68, 28.52], [1.33, 4.68, 26.33], [-0.66, 4.01, 26.34], [-0.66, 4.02, 24.16], [1.33, 4.68, 24.14], [1.34, 4.67, 21.99], [-0.65, 4.02, 21.95], [-0.63, 4.03, 19.85], [1.35, 4.67, 19.76]], "relaxed_positions_A": [[-2.0, 5.99, 7.67], [-3.99, 3.99, 7.7], [-3.99, 5.99, 9.63], [-2.0, 3.99, 9.63], [-2.0, 5.99, 11.62], [-3.99, 3.99, 11.65], [-4.01, 6.02, 13.6], [-2.0, 3.94, 13.58], [-2.08, 5.8, 15.54], [-3.99, 3.99, 15.57], [-4.22, 6.69, 17.78], [-2.5, 3.7, 17.78], [-2.0, 9.98, 7.67], [-3.99, 7.99, 7.7], [-3.99, 9.98, 9.63], [-2.0, 7.99, 9.63], [-2.0, 9.98, 11.62], [-3.99, 7.99, 11.65], [-3.97, 10.01, 13.61], [-2.0, 7.99, 13.69], [-1.92, 10.17, 15.54], [-4.09, 8.09, 15.55], [-3.28, 10.16, 17.84], [-2.0, 7.99, 17.11], [-5.99, 5.99, 7.67], [-0.0, 0.0, 7.7], [-0.0, 2.0, 9.63], [-5.99, 3.99, 9.63], [-5.99, 5.99, 11.62], [3.99, 7.99, 11.65], [-0.0, 2.0, 13.68], [-5.99, 4.05, 13.58], [-5.98, 6.07, 15.67], [-7.89, 4.04, 15.77], [0.0, 2.01, 17.74], [-5.49, 4.29, 17.78], [2.0, 5.99, 7.67], [-0.0, 3.99, 7.7], [-0.0, 5.99, 9.63], [2.0, 3.99, 9.63], [1.99, 5.99, 11.62], [-0.0, 3.99, 11.65], [-0.02, 5.97, 13.61], [1.95, 4.0, 13.6], [2.0, 6.0, 15.55], [-0.09, 3.96, 15.76], [-0.72, 5.82, 17.84], [1.66, 4.5, 17.8], [-2.0, 2.0, 7.67], [-0.0, 7.99, 7.7], [-3.99, 2.0, 9.63], [2.0, 7.99, 9.63], [-2.0, 2.0, 11.62], [-0.0, 7.99, 11.65], [0.02, 9.96, 13.6], [2.04, 7.99, 13.6], [-2.01, 1.91, 15.68], [0.09, 7.89, 15.55], [0.21, 9.29, 17.78], [2.34, 7.5, 17.8], [-2.66, 10.0, 30.72], [-4.66, 9.33, 30.83], [-4.66, 9.33, 28.6], [-2.66, 10.0, 28.62], [-2.66, 10.0, 26.43], [-4.66, 9.33, 26.44], [-4.66, 9.33, 24.25], [-2.66, 10.0, 24.24], [-2.67, 9.99, 22.08], [-4.66, 9.33, 22.06], [-4.67, 9.32, 19.96], [-2.68, 9.99, 19.86], [-5.32, 4.68, 30.72], [-7.32, 4.01, 30.83], [-7.32, 4.01, 28.6], [-5.33, 4.67, 28.62], [-5.33, 4.67, 26.43], [-7.32, 4.01, 26.44], [-7.32, 4.01, 24.25], [-5.33, 4.67, 24.24], [-5.33, 4.67, 22.08], [-7.33, 4.01, 22.06], [-7.34, 4.01, 19.95], [-5.34, 4.66, 19.87], [-3.99, 7.34, 30.72], [-5.99, 6.67, 30.83], [-5.99, 6.67, 28.6], [-4.0, 7.34, 28.62], [-3.99, 7.34, 26.43], [-5.99, 6.67, 26.44], [-5.99, 6.67, 24.25], [-3.99, 7.33, 24.24], [-3.99, 7.33, 22.07], [-5.99, 6.66, 22.06], [-6.0, 6.64, 19.93], [-3.99, 7.32, 19.84], [-0.0, 8.67, 30.72], [-2.0, 8.0, 30.83], [-2.0, 8.0, 28.6], [-0.0, 8.67, 28.62], [-0.0, 8.67, 26.43], [-2.0, 8.0, 26.44], [-2.0, 8.0, 24.25], [-0.0, 8.67, 24.24], [-0.0, 8.67, 22.07], [-2.0, 8.0, 22.04], [-2.0, 8.0, 19.9], [-0.01, 8.69, 19.84], [-2.66, 3.34, 30.72], [-4.66, 2.68, 30.83], [-4.66, 2.68, 28.6], [-2.66, 3.34, 28.62], [-2.66, 3.34, 26.43], [-4.66, 2.68, 26.44], [-4.66, 2.68, 24.25], [-2.66, 3.34, 24.24], [-2.66, 3.34, 22.08], [-4.67, 2.68, 22.06], [-4.68, 2.68, 19.94], [-2.65, 3.35, 19.87], [-1.33, 6.01, 30.72], [-3.33, 5.34, 30.83], [-3.33, 5.34, 28.6], [-1.33, 6.0, 28.62], [-1.33, 6.01, 26.43], [-3.33, 5.34, 26.44], [-3.33, 5.34, 24.25], [-1.33, 6.01, 24.24], [-1.33, 6.01, 22.08], [-3.32, 5.34, 22.06], [-3.31, 5.33, 19.94], [-1.31, 6.01, 19.86], [2.66, 7.34, 30.72], [0.67, 6.67, 30.83], [0.67, 6.67, 28.6], [2.66, 7.34, 28.62], [2.66, 7.34, 26.43], [0.67, 6.67, 26.44], [0.66, 6.67, 24.25], [2.66, 7.34, 24.24], [2.66, 7.34, 22.08], [0.67, 6.68, 22.06], [0.68, 6.68, 19.96], [2.65, 7.35, 19.88], [-0.0, 2.01, 30.72], [-2.0, 1.35, 30.83], [-2.0, 1.35, 28.6], [-0.0, 2.01, 28.62], [-0.0, 2.01, 26.43], [-2.0, 1.35, 26.44], [-2.0, 1.35, 24.25], [-0.0, 2.01, 24.24], [-0.0, 2.01, 22.09], [-2.0, 1.35, 22.06], [-1.99, 1.37, 19.93], [-0.0, 2.01, 19.88], [1.33, 4.68, 30.72], [-0.67, 4.01, 30.83], [-0.67, 4.01, 28.6], [1.33, 4.67, 28.62], [1.33, 4.67, 26.43], [-0.67, 4.01, 26.44], [-0.67, 4.01, 24.25], [1.33, 4.67, 24.24], [1.33, 4.67, 22.08], [-0.66, 4.01, 22.06], [-0.64, 4.0, 19.95], [1.34, 4.66, 19.88]], "largest_force_eV_per_A": 0.051}, "run_times": ["structure search with the learned potential PET-MAD and D3 (168 atoms): 332 s on 16 vCPUs (AMD EPYC).", "r²SCAN+rVV10 relaxation of a slab in our DFT code, 5 runs (60 to 168 atoms): 35 to 698 s each on 16 vCPUs (AMD EPYC, Intel Xeon).", "r²SCAN+rVV10 single point of a slab in our DFT code, 5 runs (60 to 168 atoms): 35 to 895 s each on 16 vCPUs (AMD EPYC, Intel Xeon)."]}